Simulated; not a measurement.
{"formula": "TiZn", "space_group": "Pmma", "property": "plasma frequency and Fermi velocity", "method": {"name": "r²SCAN", "program": "The DFT code and BoltzTraP2 26.3.1", "known_error": "In our tests on 28 metals, its plasma frequencies missed the measured ones by 13% in the median and were mostly too high, most of all in the magnets Fe and FeSn, at 1.7 and 2.6 times the measured."}, "notes": ["BoltzTraP2 interpolated the bands from 282 irreducible k-points. The sums over the Fermi surface are at 300 K, without spin–orbit coupling. The plasma frequency is Drude's, unscreened. All electrons are taken to have one mean free path λ, which isn't calculated. Correlations that make electrons heavier are left out.", "These are the figures of the magnetic order that is given, and can change much with that order.", "The remaining notes are on the crystal's structure and ground state.", "r²SCAN can give a metal moments that are too large, or that the real one lacks, and can choose the wrong order."], "structure": {"cell": {"a": 4.458, "b": 2.929, "c": 4.742}, "sites": [["Ti", "2e", 0.25, 0, 0.1786], ["Zn", "2f", 0.25, 0.5, 0.6717]], "relaxed_in": "r²SCAN", "starting_structure": "a calculated one from the Open Quantum Materials Database"}, "values": {"plasma_frequency_eV": 3.39, "rms_fermi_velocity_1e5_m_per_s": 3.47, "resistivity_times_mean_free_path_1e-16_ohm_m2": 15.6, "lowest_plasma_frequency_eV": 2.8, "highest_plasma_frequency_eV": 3.96, "resistivity_times_mean_free_path_along_best_axis_1e-16_ohm_m2": 11.8, "resistivity_times_mean_free_path_along_worst_axis_1e-16_ohm_m2": 21.4}, "ground_state": {"method": "r²SCAN", "program": "dft", "energy_above_hull_meV_per_atom": 25, "magnetic_order": "antiferromagnetic"}, "notes_on_the_results": {"notes": ["The plasma frequency is 3.96 eV along a, 3.31 along b and 2.80 along c, with a root mean square of 3.39. On their own k-mesh, these sums have 0.56 states per eV and atom at the Fermi level.", "The resistivity times λ is 11.8 × 10⁻¹⁶ Ω m² along a, 16.7 along b and 21.4 along c, with a harmonic mean of 15.6.", "The remaining notes are on the crystal's structure and ground state.", "The crystal lies 25 meV per atom above another structure of this formula, one built by analogy with a form of TiHg, in space group P4/mmm."]}, "run_times": {"this_property": ["r²SCAN single point with band energies, 3 runs (8 atoms, 1,700 k-points, spin-polarised): from 16 s (bands at 282 k-points) to 29 s (bands at 320 k-points) on 16 vCPUs, summing to 67 s.", "BoltzTraP2, band interpolation and Boltzmann transport, 2 runs (8 atoms, 8 bands): 4 s (118 irreducible k-points) and 5 s (282 irreducible k-points) on 4 vCPUs (AMD EPYC).", "Together these used 18 vCPU-minutes."]}}